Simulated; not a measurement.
{"formula": "SrAl2Se2S2", "space_group": "Cccm", "property": "dielectric response", "method": {"name": "r²SCAN perturbation theory for the field, and r²SCAN+rVV10 finite displacements for the vibrations, at 0 K", "program": "dft", "known_error": "In our tests against measurements, in r²SCAN, electronic permittivities of main-group and closed-shell compounds were typically 4% too high (65 crystals), and static ones under 20 were 4% off (85, mostly measured at room temperature)."}, "notes": ["The indices and the reflectance, at normal incidence, hold well below the gap and above the vibrations, and the polarisability is by Clausius and Mossotti's relation. A single permittivity is a mean over directions, and the single index and the reflectance follow from the mean electronic permittivity. The principal indices are listed lowest first, and the birefringence is their spread.", "Tensors have x along a and y in the plane of a and b, and a Born tensor is that of the atom at its site's listed position, with a row for each direction of the field.", "The listed frequencies are harmonic, at Γ and transverse, with each degenerate set given once. Stability away from Γ wasn't calculated.", "The remaining notes are on the crystal's structure and ground state.", "The gap in r²SCAN+rVV10 is typically 20 to 30% too narrow, by our tests."], "values": {"static_permittivity": 8.27, "electronic_permittivity": 4.61, "ionic_permittivity": 3.66, "refractive_index": 2.15, "principal_refractive_indices": [2.06, 2.148, 2.232], "birefringence": 0.172, "reflectance_below_the_gap": 0.133, "electronic_polarisability_Å3_per_formula_unit": 22.8, "static_permittivity_tensor": [[9.05, 0, 0], [0, 7.26, 0], [0, 0, 8.49]], "electronic_permittivity_tensor": [[4.98, 0, 0], [0, 4.24, 0], [0, 0, 4.61]], "born_charges_e": [{"site": "Sr", "mean": 2.54, "tensor": [[1.94, 0, 0], [0, 2.93, 0], [0, 0, 2.75]]}, {"site": "Al", "mean": 2.41, "tensor": [[3.26, 0.22, 0], [0.02, 1.84, 0], [0, 0, 2.14]]}, {"site": "Se", "mean": -1.74, "tensor": [[-1.94, -0.29, 0], [-0.29, -1.33, 0], [0, 0, -1.94]]}, {"site": "S", "mean": -1.94, "tensor": [[-2.28, -0.19, 0], [-0.2, -1.97, 0], [0, 0, -1.57]]}], "infrared_active_frequencies_cm-1": [59, 78, 91, 104, 129, 159, 160, 192, 237, 242, 370, 377, 377, 453, 454], "permittivity_that_each_adds": [0.18, 0.09, 0.36, 0.69, 0.48, 0.18, 0.04, 0.27, 0.03, 0.02, 0.34, 0.65, 0.04, 0.2, 0.09], "other_optical_frequencies_cm-1": [52, 62, 88, 91, 118, 122, 132, 143, 157, 165, 171, 176, 185, 193, 198, 301, 304, 321, 327, 367, 369, 411, 482, 488], "highest_polar_longitudinal_frequency_cm-1": 487}, "structure": {"cell": {"a": 6.079, "b": 10.658, "c": 10.779}, "sites": [["Sr", "4a", 0, 0, 0.25], ["Al", "8l", 0.0076, 0.2616, 0], ["Se", "8k", 0.25, 0.25, 0.3322], ["S", "8l", 0.231, 0.0893, 0]], "relaxed_in": "r²SCAN+rVV10", "starting_structure": "a calculated one, made by putting other elements into a structure from the Materials Project or the Crystallography Open Database and relaxing it with the learned potential PET-OMat"}, "ground_state": {"method": "r²SCAN+rVV10", "program": "dft", "energy_above_hull_meV_per_atom": 11, "magnetic_order": "none"}, "notes_on_the_results": {"notes": ["Of the 3.66 that the ions add to the mean permittivity, 0.69 comes from the vibration at 104 cm⁻¹ (kinetic energy 71% Sr and 24% Se), 0.65 from that at 377 cm⁻¹ (65% Al and 33% S) and 0.48 from that at 129 cm⁻¹ (59% Sr, 25% S and 16% Al). The lowest vibration that adds 0.1 or more is at 59 cm⁻¹ (55% Se, 22% Sr, 13% S and 10% Al), and adds 0.18. The polar vibrations' mean frequency, weighted by what each adds and taken over inverse squares, is 126 cm⁻¹.", "The lowest optical vibration's kinetic energy is 71% Sr and 26% Se, and the highest one's 75% Al and 22% S.", "The structure's symmetry forbids piezoelectricity."]}, "run_times": {"this_property": ["r²SCAN+rVV10 finite-difference Γ-point phonons with their ground state (14 atoms, 32 k-points): 47 s on 16 vCPUs (AMD EPYC).", "r²SCAN DFPT permittivity and Born charges with their ground state (14 atoms, 32 k-points, further k-points of its own for the field's response): 21 s on 16 vCPUs (AMD EPYC).", "Together these used 18 vCPU-minutes."]}}